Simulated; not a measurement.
{"formula": "Cs2GaAlSe4", "space_group": "C2", "property": "spin–orbit splittings at the band edges", "method": {"name": "r²SCAN with spin–orbit coupling", "program": "dft", "known_error": "In our tests on 11 semiconductors with no atom heavier than tellurium, r²SCAN's split-off energies were typically 5% under the measured ones (in Carrier and Wei, arXiv:cond-mat/0403409), while its gaps are usually too narrow, and its spin splittings have had only one test against measurement (Sakano et al., arXiv:1205.3005)."}, "notes": ["The bands, and so the gap, were made self-consistent with spin–orbit coupling, with no atom moved.", "Coordinates of k are in the reciprocal axes of the conventional cell.", "The remaining notes are on the crystal's structure and ground state.", "The gap in r²SCAN+rVV10 is typically 20 to 30% too narrow, by our tests."], "values": {"r²SCAN_gap_without_the_coupling_eV": 3.15, "r²SCAN_gap_with_the_coupling_eV": 3.15, "valence_top_at": "near k = (0, 0.5, 0)", "conduction_bottom_at": "Γ", "valence_spin_splitting_meV": 0, "conduction_spin_splitting_meV": 0, "conduction_spin_splitting_coefficient_α_eV_Å": "under 0.05"}, "structure": {"cell": {"a": 7.607, "b": 12.534, "c": 6.09, "beta": 113.55}, "sites": [["Cs", "2a", 0, 0, 0], ["Cs", "2b", 0, 0.283, 0.5], ["Ga", "2a", 0, 0.6388, 0], ["Al", "2b", 0, 0.6442, 0.5], ["Se", "4c", 0.1876, 0.5361, 0.3503], ["Se", "4c", 0.1865, 0.7476, 0.8455]], "relaxed_in": "r²SCAN+rVV10", "starting_structure": "a calculated one from the Open Quantum Materials Database"}, "ground_state": {"method": "r²SCAN+rVV10", "program": "dft", "energy_above_hull_meV_per_atom": 14, "magnetic_order": "none"}, "notes_on_the_results": {"notes": ["Without the coupling, neither edge is a threefold level that lies clear of the other bands, so no split-off energy is given.", "Spins at the valence edge: the band's two branches lie within 1 meV of each other. The edge is a valley away from the k-points at which time reversal makes them meet, so it has no linear coefficient.", "Spins at the conduction edge: the band's two branches lie within 1 meV of each other. Near Γ they have no splitting that is linear in k, or one with a coefficient under 0.05 eV Å. The fit gives about 0.024, which is too small to be resolved here."]}, "run_times": {"this_property": ["r²SCAN single point, 2 runs (8 atoms): 7 s (36 k-points) and 25 s (150 k-points) on 4 vCPUs.", "r²SCAN single point with band energies, 2 runs (8 atoms, 36 k-points): 24 s (bands at 47 k-points) and 36 s (bands at 98 k-points) on 4 vCPUs.", "r²SCAN+SOC single point with band energies (8 atoms, 36 k-points, with a search for the band edges over many further k-points): 1.7 min on 16 vCPUs (Intel Xeon).", "Together these used 33 vCPU-minutes."]}}